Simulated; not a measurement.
{"formula": "Zr4TiAg", "space_group": "P4/mmm", "property": "magnetic ground state among collinear orders", "method": {"name": "r²SCAN", "program": "dft", "known_error": "On metals with no moment on V to Ni or in an f shell in our tests, it told rightly whether a magnet has a net moment or is an antiferromagnet in 4 of 7, gave moments to 7 of 18 that have no magnetic order, and made weak magnets' moments several times too large. Its competing phases and elements may have used any of our builds. Put on one zero, their energies agreed within 0.13 meV per atom in nine of ten, but about one magnetic run in fifty ended in another state."}, "notes": ["The moments are spins alone, and a site's is that within a sphere whose radius is about 0.4 of its atom's shortest bond.", "A label such as Zr1 counts that element's sites, in the structure's order.", "r²SCAN can give a metal moments that are too large, or that the real one lacks, and can choose the wrong order."], "caution": "Some of these results are doubtful; see the notes after them.", "structure": {"cell": {"a": 3.315, "c": 11.678}, "sites": [["Zr", "2g", 0, 0, 0.337], ["Zr", "2h", 0.5, 0.5, 0.1585], ["Ti", "1a", 0, 0, 0], ["Ag", "1d", 0.5, 0.5, 0.5]], "relaxed_in": "r²SCAN", "starting_structure": "a calculated one from the Alexandria database"}, "values": {"magnetic_order": "antiferromagnetic", "kind_of_order_is_decided_in_this_method": true, "net_moment_μB_per_formula_unit": 0.0, "site_moments_μB": {"Zr1": [0.08, -0.08], "Ti": [1.43, -1.43]}, "list_of_orders": [{"order": "the ground state's order (spins opposed in all of the Ti–Ti pairs at 3.31 Å and none at 11.68 Å)", "energy_meV_per_magnetic_atom": -168}, {"order": "spins opposed in none of the Ti–Ti pairs at 3.31 Å and all at 11.68 Å", "energy_meV_per_magnetic_atom": -9.0}, {"order": "parallel spins (1.1 μB on Ti)", "energy_meV_per_magnetic_atom": 0}]}, "ground_state": {"method": "r²SCAN", "program": "dft", "energy_above_hull_meV_per_atom": 50}, "notes_on_the_results": {"notes": ["By their coarse meshes of k-points, the list's energies can be several meV off.", "Spins are opposed in all of the Ti–Ti pairs at 3.31 Å and in none at 4.69 Å. The spins form alternating (110) layers, 2.3 Å apart.", "This is the lowest state found from 23 collinear starts. The list's distances and energies, per Ti, are from rougher runs with fewer k-points, on one structure close to the final one. With the two compared states relaxed and with the full k-points, this state lies 86 meV per Ti below the state without moments.", "This order's structure is far from that of the state with which it's compared, and no relaxation from it ended with parallel spins, so their difference needn't be a coupling of the spins."]}}